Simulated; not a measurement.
{"formula": "Ta6Cr5Al", "space_group": "Immm", "property": "Bader charges", "method": {"name": "r²SCAN, with Bader's analysis of the density", "program": "our DFT code", "known_error": "In our tests on over 100 crystals, our DFT code's and VASP's mean charges of an element differed by 0.01 e in the median, and by about 0.3 e at most, in perchlorates, where our DFT code's match a calculation with all the electrons."}, "notes": ["Sites are numbered by element in the order of the structure's list, and are given only where an element's atoms differ by 0.05 e or more.", "A Bader charge is not an oxidation state: in a salt it's usually smaller, and in an alloy it also counts how the atoms share the space.", "Our own script averages the atoms' charges, and gives any maximum of the density on a bond between two like atoms of a non-metal or metalloid to those atoms.", "Electrons between the atoms, as in an electride, count as an atom's unless the density has a maximum there.", "The values leave out spin–orbit coupling.", "The remaining notes are on the crystal's structure and ground state.", "r²SCAN puts the magnetic metals Cr, Fe and Co too low in energy beside many of their compounds, so one that has been made can seem unstable, most of all where that element is among its competing phases."], "caution": "The crystal's structure or ground state is in some doubt; see the notes after the results.", "values": {"mean_charges_e": {"Ta": 0.25, "Cr": -0.32, "Al": 0.09}, "charges_of_unlike_sites_e": {"Ta1": 0.18, "Ta2": 0.29, "Cr1": -0.36, "Cr2": -0.29, "Cr3": -0.34}, "mean_basin_volumes_Å3": {"Ta": 16.6, "Cr": 13.4, "Al": 12.7}}, "structure": {"cell": {"a": 4.367, "b": 6.231, "c": 13.2}, "sites": [["Ta", "4g", 0, 0.2384, 0], ["Ta", "8l", 0, 0.2546, 0.3301], ["Cr", "2b", 0, 0.5, 0.5], ["Cr", "4i", 0, 0, 0.168], ["Cr", "4j", 0.5, 0, 0.3399], ["Al", "2c", 0.5, 0.5, 0]], "relaxed_in": "r²SCAN", "starting_structure": "a guess, made by putting other elements into a known structure and scaling its cell"}, "ground_state": {"method": "r²SCAN", "program": "our DFT code", "energy_above_hull_meV_per_atom": 119, "magnetic_order": "antiferromagnetic", "kind_of_order_is_decided_in_this_method": false}, "notes_on_the_results": {"notes": ["The remaining notes are on the crystal's structure and ground state.", "The magnetic order is undecided, since the lowest states are too close to rank with confidence. DFT often gives a metal weak moments that the real one lacks, so this one's may not be real."]}, "run_times": {"this_property": ["Our DFT code, r²SCAN single point with Bader charges (24 atoms, 240 k-points, spin-polarised): 2.0 min on 16 vCPUs (AMD EPYC)."]}}